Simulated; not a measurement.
{"step": "Rh(acac)(CO)2* → Rh(acac)(CO)* + CO*", "abbreviations": {"acac": "acetylacetonate, C5H7O2"}, "face": "RhAl(110)", "about": "Part of a network of reactions for the thermal atomic layer deposition of RhAl on itself. The slab was cut from the crystal at rev-vdW-DF2's lattice (a = 2.990 Å), and is 6.4 Å thick, with its lowest 50% of atoms held and Al and Rh outermost. In rev-vdW-DF2 it had the lowest surface energy of 8 endings of 5 low-index faces that aren't polar, each in its smallest cell, at chemical potentials midway between those of the film's equilibria with its two neighbouring solids. In rev-vdW-DF2's tests of this slab with Cl, CO and an adatom, a finer k-mesh than the energies' moved an energy of adsorption by up to 0.04 eV (2.3%), a wider cell (where the site was the same) by 0.009 eV (0.5%), and more held layers by 0.06 eV (3.7%), where the percentages are of those energies' mean size.", "method": "Plane-wave PAW DFT in our DFT code. rev-vdW-DF2 made the structures and vibrations, from starts that learned potentials proposed, and r²SCAN+rVV10, optB88-vdW and RPBE are single points on those structures. optB88-vdW is close kin to rev-vdW-DF2, so their agreement shows little, and RPBE has no dispersion, so it binds large fragments too weakly. A star marks what is adsorbed. Each fragment is alone in its cell on a clean face, where a film that grows is crowded and rough. Energies are electronic, with no zero-point energy unless they say so. The slab is Al56Rh56, with its lowest 56 atoms held, in a cell of 1.77 nm² by 25 Å, with a dipole correction. Its k-mesh is 2×2 shifted for structures and 2×2 shifted for energies, which are extrapolated from a Gaussian smearing of 0.2 eV. Each energy had a search for lower electronic states. rev-vdW-DF2's also tested for a magnet, and the other methods have spin only where it found one. Wavenumbers are with the slab held still, so by the reduced mass the stretch of a bond to one of its atoms is too low, by up to about half where that atom is much the lighter. Reactants and products are each at their lowest found, and apart, from runs that aren't among those timed here. For a metal complex that any cycle doses, a whole silane, H2, O2, O3 and N2O, that is only among the forms in which it lands from the gas. Free molecules and solids were relaxed in rev-vdW-DF2 too, in cells and meshes of their own, and each method has one cutoff for them and the slab. Atoms count as bonded within 1.22 times the sum of their covalent radii plus 0.1 Å, and hollows of different stacking aren't told apart.", "search": "The learned potential PET-MAD began 18 scans and 40 guesses with the bonds half made, and refined the lowest, which it also tried at 24 other places. Another learned potential climbed from 32 copies of the lowest tops. DFT tried 4 of the lowest paths, and a lower one may exist. Moves between sites and conformers are taken to be faster than the step. One calculator jumped between all these structures, which is the likely cause of any warning on its trajectory's energy.", "known_errors": ["Against 15 barriers of small molecules on Ru, Rh, Ir and NiAl, derived from measurements (three are those of functionals that match molecular beams, one of them RPBE), the mean absolute error was 0.41 eV (46% of the mean size) in rev-vdW-DF2, 0.50 (55%) in r²SCAN+rVV10, 0.35 (39%) in optB88-vdW and 0.16 (18%) in RPBE. On average rev-vdW-DF2 put the 7 from the gas 0.56 eV (77%) too low, the 5 splittings on the surface 0.29 eV (31%) too low and the 3 recombinations 0.28 eV (22%) too high. In rev-vdW-DF2, 29 differences between them of over 0.2 eV (0.87 on average) were 58% off, and 86% had the right sign. So rev-vdW-DF2 missed our pass mark (0.2 eV and 25%, with differences under 50% off and 85% right in sign). RPBE met it. Trends between faces are barely tested. No measured case had a halogen, a precursor or a large ligand, or was on Mo or a silicide.", "In all 26 whole reactions that were checked against tabulated enthalpies (of metal halides, carbonyls and RuO₄), all four methods put the way from the gaseous precursor to the film too far uphill, by a mean 1.6 to 1.9 eV a molecule (47% to 57% of the mean size). Their spread doesn't show this error, and how it's shared among the steps is unknown.", "A random 162 steps were searched again on PET-MAD alone, about three times as hard and from another seed. In rev-vdW-DF2 its top was over 0.1 eV lower (about 14% of a typical barrier) in 24, and that much higher in 11. Only 10 of the lower ones were converged saddles that lead to the products, and those were at most 0.5 eV lower.", "As a test of the program alone, VASP made r²SCAN+rVV10 single points on the same structures for 1099 steps of smaller fragments without spin. Its barriers differed from our DFT code's by a mean 0.004 eV (0.6% of their mean size), and by at most 0.03."], "outcome": "The top is a saddle that was converged on DFT's forces, with a negative curvature along its mode. DFT relaxations from its two sides gave the structures before and after it. Those could stop at 0.05 eV/Å, so either may be a shelf and no true minimum.", "top_above_the_reactants_eV": {"rev-vdW-DF2": 0.51, "r²SCAN+rVV10": 0.55, "optB88-vdW": 0.46, "RPBE": 0.13, "range": "0.42 eV, 102% of their mean size (0.09 eV without RPBE)"}, "top_above_the_free_molecule_eV": {"rev-vdW-DF2": -2.26, "r²SCAN+rVV10": -2.66, "optB88-vdW": -2.23, "RPBE": -0.23, "range": "2.43 eV, 132% of their mean size (0.43 eV without RPBE)", "signs": "agree"}, "reaction_energy_eV": {"rev-vdW-DF2": -0.64, "r²SCAN+rVV10": -0.69, "optB88-vdW": -0.7, "RPBE": -1.01, "range": "0.37 eV, 49% of their mean size (0.06 eV without RPBE)", "signs": "agree"}, "rates": {"about": "By transition-state theory, at kT/h over the highest in free energy of the top and the two sides, with no tunnelling, diffusion or count of equivalent paths. Where two fragments meet, a constant is per site, and is to be multiplied by both coverages. The adsorbate's atoms vibrate harmonically on a rigid slab, with imaginary modes and those under 50 cm⁻¹ raised to that, which understates the entropy of what is loosely bound.", "°C": [200, 300, 400], "forward": {"rev-vdW-DF2_zero_point_change_to_the_top_eV": -0.01, "rev-vdW-DF2_prefactor_over_the_top_at_300_°C_per_s": "1.1e+14", "log10_rate_constant_per_s": {"rev-vdW-DF2": [8.6, 9.6, 10.3], "r²SCAN+rVV10": [8.2, 9.2, 10.0], "optB88-vdW": [9.2, 10.1, 10.7], "RPBE": [12.6, 12.9, 13.1], "range": [4.4, 3.7, 3.1], "range_without_RPBE": [1.0, 0.9, 0.7]}}, "backward": {"rev-vdW-DF2_zero_point_change_to_the_top_eV": 0.02, "rev-vdW-DF2_prefactor_over_the_top_at_300_°C_per_s": "3.4e+12", "log10_rate_constant_per_s": {"rev-vdW-DF2": [0.1, 2.3, 3.8], "r²SCAN+rVV10": [-0.9, 1.5, 3.1], "optB88-vdW": [0.0, 2.2, 3.7], "RPBE": [0.2, 2.3, 3.8], "range": [1.1, 0.8, 0.7], "range_without_RPBE": [1.0, 0.8, 0.7]}}, "from_the_gas": {"about": "Of an ideal gas that is trapped at every collision, and then either leaves or takes this step, on 15 sites a nm².", "collisions_per_site_and_s_at_10_Pa": [5000.0, 4600.0, 4200.0], "log10_chance_per_collision": {"rev-vdW-DF2": [0.0, 0.0, 0.0], "r²SCAN+rVV10": [0.0, 0.0, 0.0], "optB88-vdW": [0.0, 0.0, 0.0], "RPBE": [-3.7, -4.1, -4.3], "range": [3.7, 4.1, 4.3], "range_without_RPBE": [0.0, 0.0, 0.0]}}}, "in_rev-vdW-DF2": {"apart": {"Rh(acac)(CO)2*": "Rh to 1 Al and 2 Rh; C to 1 Rh (×4); O to 1 Al", "Rh(acac)(CO)*": "Rh to 2 Al and 2 Rh; C to 1 Rh (×2); O to 1 Al", "CO*": "C to 1 Rh"}, "along_the_path": {"before": {"eV_against_the_top_on_the_structures_mesh": -0.41, "parting_Rh1–C18_Å": 2.06, "bonded": "Rh to 1 Al and 2 Rh; C to 1 Rh (×3)"}, "top": {"eV_against_the_top_on_the_structures_mesh": 0.0, "parting_Rh1–C18_Å": 3.13, "bonded": "Rh to 2 Al and 1 Rh; C to 1 Rh (×3)"}, "after": {"eV_against_the_top_on_the_structures_mesh": -0.2, "parting_Rh1–C18_Å": 3.82, "bonded": "Rh to 2 Al and 1 Rh; C to 1 Rh (×3)"}}, "at_the_top": {"bonds_to_the_slab_Å": {"Rh1–Al(s)": [2.41, 2.83], "Rh1–Rh(s)": [2.66], "C8–Rh(s)": [2.41], "C16–Rh(s)": [2.03], "C18–Rh(s)": [1.88]}, "own_bonds_Å": {"C2–C6": 1.5, "Rh1–O7": 2.12, "C6–O7": 1.27, "C6–C8": 1.45, "C8–C10": 1.45, "C10–C11": 1.5, "Rh1–O15": 2.1, "C10–O15": 1.26, "Rh1–C16": 1.94, "C16–O17": 1.18, "C18–O19": 1.16}, "bader_charge_e": -0.99, "bader_charges_e": {"Rh1": 0.0, "C2": -0.01, "C6": 0.8, "O7": -1.07, "C8": -0.13, "C10": 0.81, "C11": 0.01, "O15": -1.1, "C16": 0.78, "O17": -1.1, "C18": 0.91, "O19": -1.11}, "work_function_eV": {"clean": 5.02, "with_it": 4.74}, "d_band_centre_of_the_bonded_atoms_when_clean_eV": -1.62, "largest_move_of_a_slab_atom_Å": 0.27, "wavenumbers_cm-1": "42i 51 56 59 69 76 82 99 108 132 141 144 173 197 208 244 244 266 360 387 395 398 417 419 446 498 507 565 585 659 845 895 943 974 986 992 1001 1167 1209 1320 1337 1354 1378 1404 1416 1421 1470 1508 1783 1970 2766 2933 2991 2999 3038 3048 3059", "structure_Å": "Rh1 0.00 0.00 1.96; C2 0.79 4.03 3.26; H3 1.19 4.50 2.34; H4 0.12 4.76 3.74; H5 1.64 3.79 3.91; C6 0.07 2.77 2.87; O7 0.72 1.69 3.00; C8 -1.29 2.85 2.37; H9 -1.73 3.84 2.53; C10 -2.18 1.78 2.77; C11 -3.53 2.12 3.34; H12 -4.25 1.32 3.13; H13 -3.91 3.08 2.95; H14 -3.42 2.22 4.43; O15 -1.85 0.56 2.79; C16 1.65 -1.03 1.93; O17 2.36 -1.41 2.79; C18 -1.38 -2.81 1.95; O19 -1.51 -2.98 3.09; Al(s) 1.22 1.66 0.02; Al(s) -1.24 0.03 -0.11; Rh(s) 1.39 -0.99 -0.08; Rh(s) -1.21 2.64 -0.02; Rh(s) -1.20 -2.62 0.09"}}, "notes": ["Whatever has over nine atoms other than H is in a wider cell than the rest. Each energy is taken against its own cell's clean slab."], "run_times": ["a search for a fragment's poses with the learned potential PET-MAD (131 atoms): 3,112 s on 16 vCPUs (Intel Xeon).", "a search for a step's saddles with the learned potential PET-MAD (131 atoms): 893 s on 16 vCPUs (AMD EPYC).", "rev-vdW-DF2 search for a saddle and its ends in our DFT code, with the learned potential PET-MAD choosing the steps, 2 runs (131 atoms): 659 to 1,745 s each on 16 vCPUs (AMD EPYC).", "rev-vdW-DF2 relaxation of a slab in our DFT code (112 atoms): 67 s on 16 vCPUs (AMD EPYC).", "rev-vdW-DF2 single point on a slab in our DFT code, with a search for lower electronic states, 3 runs (112 to 131 atoms): 44 to 496 s each on 16 vCPUs (AMD EPYC).", "r²SCAN+rVV10 single point on a slab in our DFT code, with a search for lower electronic states, 2 runs (112 to 131 atoms): 207 to 415 s each on 16 vCPUs (AMD EPYC).", "optB88-vdW single point on a slab in our DFT code, with a search for lower electronic states, 2 runs (112 to 131 atoms): 56 to 58 s each on 16 vCPUs (AMD EPYC).", "RPBE single point on a slab in our DFT code, with a search for lower electronic states, 2 runs (112 to 131 atoms): 45 to 56 s each on 16 vCPUs (AMD EPYC, Intel Xeon).", "searches for saddles and their ends with a learned potential, and not DFT (131 atoms): 38 s on one shared H100.", "rev-vdW-DF2 force constants of an adsorbate by finite differences in our DFT code, 4 runs (131 atoms): 768 to 949 s each on 16 vCPUs (AMD EPYC)."]}